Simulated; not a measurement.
{"formula": "K2TlMnCl8", "space_group": "P-1", "property": "refractive index and optical absorption", "method": {"name": "r²SCAN+U+rVV10 by independent particles, moved to HSE06's gap, without excitons, local fields, phonons or spin–orbit coupling", "program": "dft", "known_error": "We have no test on magnets, and in our tests on 54 other crystals with direct gaps over 1.2 eV, it missed the refractive index measured below the gap by 3% on average."}, "notes": ["The onsets share the error of HSE06's gap. In our tests on 44 magnetic insulators of 3d metals, HSE06 missed the measured gap, mostly an edge of absorption, by 0.7 eV on average, and was usually too wide.", "The remaining notes are on the crystal's structure and ground state.", "In our tests on five chlorides and bromides, the gap in r²SCAN with a U was up to 1.5 eV too narrow.", "r²SCAN+U+rVV10 can choose the wrong magnetic order, or give one to a crystal that really has none."], "caution": "Some of these results are doubtful; see the notes after them.", "structure": {"cell": {"a": 6.665, "b": 7.2, "c": 7.806, "alpha": 75.06, "beta": 72.34, "gamma": 71.24}, "sites": [["K", "2i", 0.4083, 0.3575, 0.3142], ["Tl", "1a", 0, 0, 0], ["Mn", "1b", 0, 0, 0.5], ["Cl", "2i", 0.152, 0.6666, 0.5632], ["Cl", "2i", 0.1839, 0.6427, 0.02], ["Cl", "2i", 0.2565, 0.0244, 0.2121], ["Cl", "2i", 0.2522, 0.0682, 0.6659]], "relaxed_in": "r²SCAN+U+rVV10 (U = 1.7 eV on Mn)", "starting_structure": "a calculated one from the Alexandria database"}, "values": {"refractive_index_at_long_wavelengths": 1.82, "electronic_permittivity": 3.33, "refractive_index_at_589_nm": 1.94, "refractive_index_at_589_nm_by_polarisation": {"at 27° from a": 1.79, "at 51° from c": 1.99, "at 49° from b": 2.02}, "birefringence_at_long_wavelengths": 0.179, "birefringence_at_589_nm": 0.228, "abbe_number": null, "onset_of_direct_absorption_at_1_per_μm_eV": 2.24, "onset_above_band_gap_eV": 0.19, "onset_of_direct_absorption_at_10_per_μm_eV": 4.19, "direct_absorption_at_589_nm_per_μm": 0.17, "efficiency_of_an_ideal_solar_cell_0.5_μm_thick_by_direct_absorption_percent": 13.9}, "ground_state": {"method": "r²SCAN+U+rVV10", "program": "dft", "energy_above_hull_meV_per_atom": 31, "magnetic_order": "ferromagnetic", "kind_of_order_is_decided_in_this_method": false}, "notes_on_the_results": {"notes": ["Every transition is moved up by 1.08 eV, which makes the least direct gap 2.09 eV, as in HSE06. The band gap in HSE06 is 2.06 eV, and without phonons nothing is absorbed between the two.", "The transition across r²SCAN+U+rVV10's least direct gap, at Γ, is forbidden or nearly so: its Kane energy 2|p|²/m is under 0.01 eV. The first transition at that point whose mean Kane energy is 1 eV or more lies 2.09 eV higher.", "Some polarisation reaches 1 per μm at 2.14 eV, and at 2.85 eV all of them do, a spread of 0.70 eV. The first polarisation lies at 37° from a and the last at 28° from c, 82° apart. In between, the strongest absorption falls back to 0.37 per μm, at 2.58 eV.", "Up to 9 eV, the mean ε₂, smoothed by 0.1 eV, has 5 peaks, of which the lowest in energy and the most prominent are 0.70 at 3.1 eV, 2.5 at 4.7 eV, 2.5 at 5.8 eV and 3.6 at 6.5 eV.", "Light of 589 nm lies above the direct gap, so the index there is the real part of a complex one, which we haven't tested and which can change fast with the wavelength. The mean index rises by 0.0372 from 656 to 486 nm, for an Abbe number of 25.3, which doesn't count, since the crystal absorbs at or near those wavelengths.", "Sunlight (AM1.5G) offers 13.4 mA/cm² above the band gap of 2.06 eV, of which a film 500 nm thick on a mirror, with no reflection at its front, absorbs 8.7. With only the radiative loss of a perfect absorber with that gap, a film's efficiency would be 13.9%. That is as uncertain as the absorption near the edge.", "The shift exceeds the gap that it corrects, so the strength of the absorption near the edge is uncertain. Where that absorption is strong, the index is uncertain too, even at long wavelengths. In a magnet one shift for all transitions is crude, and those within an ion's own shell, which colour many such crystals, are missing. If p, d or f levels of Tl form a band edge, spin–orbit coupling mixes them, which can brighten a weak or forbidden transition, though not one that parity forbids, and can shrink the spread between polarisations.", "The remaining notes are on the crystal's structure and ground state.", "The magnetic order is undecided, since the lowest states are too close to rank with confidence.", "The gap depends on the order: in r²SCAN+U+rVV10 and on the same k-points, another state, with opposed spins and no net moment, has a gap that is 0.09 eV wider."]}, "run_times": {"this_property": ["HSE06 single point with band energies (12 atoms, 36 k-points, bands at 7 k-points, spin-polarised): 68 s on 16 vCPUs (Intel Xeon).", "r²SCAN+U+rVV10 single point with independent-particle optics (12 atoms, 144 k-points, 36-point k-mesh for the optics, 118 bands, k·p interpolation between the k-points, spin-polarised): 66 s on 16 vCPUs (Intel Xeon).", "r²SCAN+U+rVV10 single point with independent-particle optics (12 atoms, 144 k-points, 1 k-point for the optics, 24 empty bands, spin-polarised): 96 s on 16 vCPUs (Intel Xeon).", "Together these used 61 vCPU-minutes."]}}